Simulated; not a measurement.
{"formula": "Sr2Sn2N", "space_group": "P2_1/m", "property": "band gap", "method": {"name": "HSE06, without phonons or spin–orbit coupling, but for the values that name the coupling", "program": "dft", "known_error": "In our tests HSE06 closed several narrow gaps, of up to 0.3 eV, and an optical one of 0.75 eV. A zero can also be false where the real crystal has a lower symmetry."}, "notes": ["The calculation keeps the crystal's symmetry, so it could miss a gap that needs orbitals or charges to order, or atoms to pair."], "values": {"band_gap_eV": 0.0, "band_gap_with_spin_orbit_eV": 0.0}, "structure": {"cell": {"a": 7.206, "b": 4.281, "c": 9.405, "beta": 110.14}, "sites": [["Sr", "2e", 0.1845, 0.25, 0.4611], ["Sr", "2e", 0.2199, 0.25, 0.8567], ["Sn", "2e", 0.5181, 0.25, 0.2918], ["Sn", "2e", 0.7323, 0.25, 0.8385], ["N", "2e", 0.8243, 0.25, 0.3375]], "relaxed_in": "r²SCAN+rVV10", "starting_structure": "a calculated one from the Alexandria database"}, "ground_state": {"method": "r²SCAN+rVV10", "program": "dft", "energy_above_hull_meV_per_atom": 89, "band_gap_eV": 0.0, "band_gap_with_spin_orbit_eV": 0.0, "magnetic_order": "none"}, "notes_on_the_results": {"notes": ["When HSE06 is made self-consistent with spin–orbit coupling, there is still no gap."]}, "run_times": {"this_property": ["HSE06 single point with band energies (10 atoms, 70 k-points, bands at 10 k-points): 22 s on 16 vCPUs (AMD EPYC).", "r²SCAN+SOC single point with band energies (10 atoms, 96 k-points, with a search for the band edges over many further k-points): 18 s on 16 vCPUs (AMD EPYC).", "HSE06+SOC single point with band energies (10 atoms, 70 k-points, bands at 4 k-points): 2.2 min on 32 vCPUs (AMD EPYC).", "r²SCAN single point (10 atoms, 36 k-points): 8 s on 4 vCPUs (AMD EPYC).", "r²SCAN single point (10 atoms, 320 k-points): 11 s on 16 vCPUs (AMD EPYC).", "r²SCAN single point with band energies (10 atoms, 168 k-points, bands at 252 k-points): 24 s on 16 vCPUs (Intel Xeon).", "Together these used 90 vCPU-minutes."]}}